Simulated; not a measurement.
{"formula": "Ba2Ta6O15(SeO3)2", "space_group": "C2/m", "property": "refractive index and optical absorption", "method": {"name": "r²SCAN by independent particles, moved to HSE06's gap, without excitons, local fields, phonons or spin–orbit coupling", "program": "dft", "known_error": "In our tests on 54 crystals with direct gaps over 1.2 eV, it missed the refractive index measured below the gap by 3% on average, while Abbe numbers were about a quarter too high, and absorption near the edge was often only half the measured."}, "notes": ["The onsets share the error of HSE06's gap. In our tests on 35 oxides of early transition metals to which it gave over 4 eV, HSE06's gap was always wider than the measured one, mostly an edge of absorption, by 1.0 eV on average.", "Coordinates of k are in the reciprocal axes of the conventional cell.", "The remaining notes are on the crystal's structure and ground state.", "In a wide-gap oxide of Ti, V, Nb, Ta, Mo or W, the gap in r²SCAN is typically 0 to 15% below the measured edge of absorption, by our tests.", "With spin–orbit coupling a gap in r²SCAN is usually too narrow, so it needn't be nearer the real one than the gap without."], "structure": {"cell": {"a": 16.606, "b": 5.667, "c": 9.633, "beta": 97.18}, "sites": [["Ba", "4i", 0.1355, 0, 0.5338], ["Ta", "4i", 0.0996, 0, 0.9188], ["Ta", "4i", 0.3215, 0, 0.83], ["Ta", "4i", 0.4818, 0, 0.3334], ["Se", "4i", 0.2729, 0, 0.2692], ["O", "2a", 0, 0, 0], ["O", "4h", 0, 0.2799, 0.5], ["O", "4i", 0.2073, 0, 0.842], ["O", "4i", 0.3548, 0, 0.396], ["O", "4i", 0.4136, 0, 0.7164], ["O", "8j", 0.0632, 0.2403, 0.7783], ["O", "8j", 0.1458, 0.2502, 0.0519], ["O", "8j", 0.2201, 0.229, 0.333]], "relaxed_in": "r²SCAN", "starting_structure": "a guess, made by putting other elements into another crystal's structure, and relaxing or resizing it with learned potentials"}, "values": {"refractive_index_at_long_wavelengths": 2.0, "electronic_permittivity": 4.01, "refractive_index_at_589_nm": 2.05, "refractive_index_at_589_nm_by_polarisation": {"along c": 1.99, "perpendicular to the bc plane": 2.07, "along b": 2.09}, "birefringence_at_long_wavelengths": 0.092, "birefringence_at_589_nm": 0.103, "abbe_number": 30, "onset_of_direct_absorption_at_1_per_μm_eV": 4.82, "onset_above_band_gap_eV": 0.38, "onset_of_direct_absorption_at_10_per_μm_eV": 5.19, "direct_absorption_at_589_nm_per_μm": 0, "efficiency_of_an_ideal_solar_cell_0.5_μm_thick_by_direct_absorption_percent": 0.0}, "ground_state": {"method": "r²SCAN", "program": "dft", "energy_above_hull_meV_per_atom": 0, "magnetic_order": "none"}, "notes_on_the_results": {"notes": ["Every transition is moved up by 1.03 eV, which makes the least direct gap 4.49 eV, as in HSE06. The band gap in HSE06 is 4.44 eV, and without phonons nothing is absorbed between the two.", "The transition across r²SCAN's least direct gap, at a point near k = (1.02, 0, −0.39), is forbidden or nearly so: its Kane energy 2|p|²/m is under 0.01 eV. The first transition at that point whose mean Kane energy is 1 eV or more lies 0.66 eV higher.", "Direct absorption that is under 1 per μm, but can still matter in a thick piece, begins at the least direct gap of 4.49 eV.", "Some polarisation reaches 1 per μm at 4.80 eV, and at 5.01 eV all of them do, a spread of 0.22 eV. The first polarisation lies along b and the last at 4° from c, 90° apart.", "Up to 11 eV, the mean ε₂, smoothed, has a peak of 6.3 at 7.3 eV.", "Spin–orbit coupling, which is left out, narrows the band gap by 0.10 eV, but hardly changes the least direct one."]}, "run_times": {"this_property": ["HSE06 single point with band energies (31 atoms, 12 k-points, bands at 6 k-points): 39 s on 16 vCPUs (AMD EPYC).", "r²SCAN single point with independent-particle optics, 2 runs (31 atoms, 45 k-points): 20 s (1 k-point for the optics, 90 empty bands) and 7.1 min (135 empty bands) on 16 vCPUs (AMD EPYC).", "Together these used 2.2 vCPU-hours."]}}